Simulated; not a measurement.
{"formula": "BaSrAgZn", "space_group": "Amm2", "property": "optical response and colour of a metal", "method": {"name": "r²SCAN", "program": "dft", "known_error": "In our tests on 21 metals, its reflectance near 633 nm missed the measured one by 4 percentage points in the median, but by 19 to 28 in copper, TiN and AuAl₂, and in an earlier test by 38 in VN."}, "notes": ["The spectrum is that of independent particles, without local fields or spin–orbit coupling. The free electrons' damping isn't calculated, but taken as 0.1 eV. The transitions between bands are smeared by 0.1 eV, and their lifetimes, which would smooth peaks and dips, are left out.", "A reflectance is a flat surface's at normal incidence, and the colour is that of its mirror reflection in daylight. They and ε are means over polarisations. The film is free-standing and has that mean ε, and the sunlight is AM1.5G. The sphere is far smaller than the wavelength, and a value for a range is a mean over photon energy. The dip is the lowest clear local minimum from 390 to 750 nm, and its place is only rough.", "r²SCAN puts the filled d bands of Ag too high, so any transitions from them begin too low, in a true metal by some tenths of an eV.", "The lowest plasmon is taken as the first energy at which ε₁ rises through zero with an ε₂ under 2, or under 5 if that zero is sharp. The strongest peak of energy loss can lie far higher."], "structure": {"cell": {"a": 4.699, "b": 4.708, "c": 12.332}, "sites": [["Ba", "2a", 0, 0, 0], ["Sr", "2b", 0.5, 0, 0.2819], ["Ag", "2a", 0, 0, 0.7054], ["Zn", "2b", 0.5, 0, 0.5908]], "relaxed_in": "r²SCAN", "starting_structure": "a calculated one from the Alexandria database"}, "values": {"unscreened_plasma_energy_of_free_electrons_eV": 3.31, "least_unscreened_plasma_energy_over_polarisations_eV": 2.36, "polarisation_of_plasmon_and_onset": "along a", "lowest_plasmon_eV": 7.65, "interband_onset_eV": null, "reflectance_percent": {"450 nm": 53, "550 nm": 57, "633 nm": 68, "650 nm": 69}, "permittivity_at_633_nm": {"ε1": -8.9, "ε2": 7.5}, "dip_in_reflectance": {"wavelength_nm": 480, "reflectance_percent": 50}, "interband_ε2": {"0.5 eV": 67, "0.75 eV": 52, "1 eV": 32, "1.25 eV": 22, "1.5 eV": 14, "2 eV": 6.8, "3 eV": 4.1, "5 eV": 2.9}, "plasmonic_quality_−ε1/ε2_at_633_nm": 1.2, "colour_CIELAB": {"L*": 81, "a*": 5, "b*": 6, "C*": 8}, "sunlight_absorbed_by_an_opaque_piece_percent": 34, "daylight_through_a_10_nm_film_percent": 50, "width_of_hyperbolic_range_eV": 0.0, "absorption_of_a_small_sphere_in_water_um2_per_um3": {"400 to 700 nm": 42, "700 to 1350 nm": 6.2}, "mean_interband_ε2_from_800_to_2500_nm": 36}, "ground_state": {"method": "r²SCAN", "program": "dft", "energy_above_hull_meV_per_atom": 22, "magnetic_order": "none"}, "notes_on_the_results": {"notes": ["The free electrons' plasma energy is 3.31 eV (3.8 along a, 3.5 along b and 2.4 along c). The plasmon is given for light polarised along a, where the crystal conducts best. That polarisation's ε₁ first rises through zero at 4.43 eV, but with an ε₂ of 2.7 that is too damped to count as a plasmon. With such a loss a zero counts only if its width is under a fifth of its energy, and this one's width is more than that energy. The lowest zero that is sharp, or has little loss, is the plasmon at 7.65 eV. By axis, the lowest plasmons are: 7.65 eV (a zero at 4.43 eV is too damped) along a, 7.59 eV (a zero at 3.57 eV is too damped) along b and 7.36 eV (a zero at 0.33 eV is too damped) along c.", "Up to 8 eV, the mean ε₂ of the transitions between bands has a local peak of 3.4 at 5.1 eV. For light polarised along a, the ε₂ of the transitions between bands is already over 1 at 0.3 eV, the lowest energy that is looked at, so no onset is given. A clear window, in which it stays under 1 just above the plasmon, is looked for only where the plasmon lies under 5 eV.", "At 633 nm, by axis, ε is −11 + 7.1i along a, −6.6 + 6.8i along b and −9.3 + 8.4i along c. Depending on the polarisation, it reflects 74% along a, 63% along b and 68% along c, a contrast of 11 points.", "Between 0.5 and 5 eV, a small sphere of it in water absorbs with its most prominent peak at 3.20 eV, where its cross-section for each volume is 112 μm² per μm³ and ε is −3.4 + 1.9i for the polarisation that absorbs most. The sphere's plasmon needs ε₁ near −3.5 and a small ε₂.", "From 4.19 eV to 4.93 eV, ε₁ is negative for one polarisation and positive for another, and that is the widest of several such stretches. But to count as hyperbolic it has to be larger in size than ε₂ in both, and no such range is 0.05 eV wide. Within that stretch it comes nearest at 4.80 eV, where ε is 0.04 + 2.6i along a, 0.42 + 2.5i along b and −0.37 + 2.2i along c."]}, "run_times": {"this_property": ["r²SCAN single point with independent-particle optics (4 atoms, 480 k-points, 240-point k-mesh for the optics, 73 bands, k·p interpolation between the k-points): 62 s on 4 vCPUs (AMD EPYC)."]}}